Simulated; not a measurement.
{"formula": "BaMn(SO4)2", "space_group": "P321", "property": "magnetic ground state among collinear orders", "method": {"name": "r²SCAN+U (U = 1.7 eV on Mn)", "program": "dft", "known_error": "On oxides and halides with a U in our tests, it told rightly whether a magnet has a net moment or is an antiferromagnet in 158 of 184, missed measured ordered moments by 0.3 μB on average, and gave an order to 10 of 11 that really have none. Its competing phases and elements may have used any of our builds. Put on one zero, their energies agreed within 0.13 meV per atom in nine of ten, but about one magnetic run in fifty ended in another state."}, "notes": ["The moments are spins alone, and a site's is that within a sphere whose radius is about 0.4 of its atom's shortest bond.", "In our tests on oxides of divalent Mn or Ni, the gap in r²SCAN with a U was mostly too narrow, by up to 1.8 eV."], "caution": "Some of these results are doubtful; see the notes after them.", "values": {"magnetic_order": "ferromagnetic", "kind_of_order_is_decided_in_this_method": false, "net_moment_μB_per_formula_unit": 5.0, "magnetisation_T": 0.34, "site_moments_μB": {"Mn": 4.3}, "list_of_orders": [{"order": "spins opposed in 2/3 of the Mn–Mn pairs at 5.11 Å and none at 7.65 Å", "energy_meV_per_magnetic_atom": -0.3}, {"order": "spins opposed in 2/3 of the Mn–Mn pairs at 5.11 Å and all at 7.65 Å", "energy_meV_per_magnetic_atom": -0.3}, {"order": "spins opposed in none of the Mn–Mn pairs at 5.11 Å and all at 7.65 Å", "energy_meV_per_magnetic_atom": 0.0}, {"order": "parallel spins", "energy_meV_per_magnetic_atom": 0}]}, "structure": {"cell": {"a": 5.106, "c": 7.653}, "sites": [["Ba", "1a", 0, 0, 0], ["Mn", "1b", 0, 0, 0.5], ["S", "2d", "1/3", "2/3", 0.2519], ["O", "2d", "1/3", "2/3", 0.0582], ["O", "6g", 0.112, 0.7527, 0.3128]], "relaxed_in": "r²SCAN+U (U = 1.7 eV on Mn)", "starting_structure": "a calculated one, made by putting other elements into a structure from the Materials Project or the Crystallography Open Database and relaxing it with the learned potential PET-OMat"}, "ground_state": {"method": "r²SCAN+U", "program": "dft", "energy_above_hull_meV_per_atom": 18}, "notes_on_the_results": {"notes": ["By their coarse meshes of k-points, the list's energies can be several meV off.", "The lowest orders that were compared lie within 1 meV per magnetic atom of each other, so in this method the crystal would order only below about 10 K, if at all, unless other pairs of spins couple more strongly.", "The magnetic order is undecided, since the lowest states are too close to rank with confidence. One of them has opposed spins and no net moment, and the values are for another.", "No state is clearly lower than this one, of those found from four collinear starts. The list's distances and energies, per Mn, are from rougher runs with fewer k-points, on the structure relaxed from parallel spins. With the two compared states relaxed and with the full k-points, the lowest of them lies 0.3 meV per Mn below this state, which is too little to count. The gap depends on the order: in r²SCAN+U and on the same k-points, another state, with opposed spins and no net moment, has a gap that is 0.10 eV wider."]}}